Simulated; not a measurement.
{"material": "Y on InGaP₂(001)", "family": "semiconductors under one contact", "design": {"semiconductor": "InGaP2", "face": "(001)", "contact": "Y"}, "name": "Y on InGaP₂(001)", "semiconductor": "InGaP2", "semiconductor_face": "(001)", "contact": "Y", "contact_structure": "hcp", "contact_space_group": "P6_3/mmc", "spin": "none, so any magnetic order is left out", "terminating_element": null, "segregated_element": null, "method": "Periodic cells of alternating semiconductor and contact, each with two interfaces and its own orientation of the contact, which takes the strain. The learned potential PET-MAD chose each cell's endings and arrangement. Our DFT code then relaxed all but the semiconductor's middle in r²SCAN (PAW, 480 eV). A barrier joins r²SCAN's Fermi level to the bulk's HSE06 band edges through the electrostatic potential in that middle, with spin–orbit coupling in the valence edge. It and the interface energy are means of the cell's two interfaces. The interface energy is against the bulk semiconductor and the strained contact, whose strain energy is the learned potential's, at the chemical potentials given, which are in the middle of any range that is left free, and against the pure element for any added atoms. That with no reservoir has each cell at the potentials that favour it least, of those that the two crystals allow with the difference between the two mixed elements held as given. A relaxation has settled once its forces are under 0.12 eV/Å and the next step promises under 0.03 eV, or once they are under 0.35 eV/Å and two steps have gained under 0.03 eV.", "check_against_measurements": {"summary": "The calculated electron barriers were compared with 84 published values, for cleanly laid metals and a few silicides on 16 semiconductors, and their difference between two semiconductors under one contact was 0.42 eV off (root mean square), or 0.38 eV without two partly finished cases. Diamond, SiC, GaN and ZnO were then set aside, as their barriers had been 0.6 to 1.2 eV off in separate checks of changing the contact, and on the other eleven it was 0.30 eV off, against 0.58 eV for predicting none, with barriers that were 0.16 eV too low on average, and nearly 0.4 eV on ZnS, ZnTe and CdTe. The difference between two contacts on one III–V crystal was worse than predicting none, and so was that between two nitrides or other such compounds on Si or Ge. On Ge, counting a later comparison, six of the seven contacts that were calculated under 0.35 eV measure 0.49 to 0.60. The ordered alloys, InAs, GaSb, AlSb, AlP, BP, BAs, BeTe, CdSe, the polar faces of CdS, compound contacts on any of these but Si and Ge, hole barriers, interface energies and the effect of changing the face are unchecked.", "properties": {"electron barrier": {"bar": "missed, with an error in a change of 0.42 eV, against a bar of 0.40 and 1.50 for predicting no change, once two partly finished cases are counted", "least_change_taken_as_resolved": "0.45 eV"}}, "failed": {"a barrier's change between two contacts on one III–V crystal": "an error in a change of 0.22 eV, against a bar of 0.40 and 0.17 for predicting no change", "a barrier's change between two nitrides or other such compounds on Si or Ge": "an error in a change of 0.36 eV, against a bar of 0.40 and 0.26 for predicting no change"}}, "notes": ["every interface is clean and at 0 K; the search lets the outer 3 to 4 Å of each crystal mix, which for a reactive metal can take up most or all of the contact, as that may be only 11 Å thick", "the search is short and can miss the lowest arrangement, and the barriers have no image lowering or band bending", "the k-mesh is shifted to leave out the zone's centre, so states at a band's very edge aren't sampled; a negative barrier means that the Fermi level lies in the band, and its size is rough", "VASP supplied the band edges' small steps from the k-mesh to the true extrema, and the spin–orbit shift", "the two mixed elements' chemical potentials differ as the energies of formation of InP and GaP do, or as nearly as the contact allows", "InGaP₂ is an ordered crystal, which stands for the alloy with equal parts"], "caution": "Some of these results are doubtful; see the notes after them.", "electron_barrier_eV": 0.15, "hole_barrier_eV": 1.58, "hse06_band_gap_eV": 1.73, "interface_energy_J_per_m2": -3.62, "interface_energy_with_no_reservoir_J_per_m2": -3.41, "values_are": "means over the cells", "cells_without_a_result": 0, "barrier_standard_error_eV": 0.14, "barrier_standard_error_is": "from the 0.14 eV by which such a contact's cells usually scatter", "chemical_potentials_against_the_elements_eV": {"In": -0.35, "Ga": -0.64, "P": -0.35, "Y": 0.0}, "cells": [{"contact_face": "(10-10)", "contact_strains_percent": [2.4, -0.6], "area_angstrom2": 64.1, "formula": "Ga16In16P37Y31", "electron_barrier_eV": 0.15, "hole_barrier_eV": 1.58, "interface_energy_J_per_m2": -3.62, "k_mesh": [6, 2, 1], "largest_force_eV_per_angstrom": 0.112, "relaxation_settled": true, "thickest_mixed_layer_angstrom": 5.0, "contact_atoms": 31, "contact_atoms_over_3.6_angstrom_from_the_semiconductors": 6, "structure_from_the_learned_potential": {"lattice_angstrom": [[4.002, 4.002, 0.0], [-8.004, 8.004, 0.0], [1.452, 0.776, 38.99]], "species": ["Y", "Y", "P", "P", "P", "P", "Y", "Y", "Y", "Y", "P", "In", "In", "In", "In", "Y", "Y", "Y", "P", "P", "P", "P", "Ga", "Ga", "Ga", "Ga", "P", "P", "P", "P", "In", "In", "In", "In", "P", "P", "P", "P", "Ga", "Ga", "Ga", "Ga", "P", "P", "P", "P", "In", "In", "In", "In", "P", "P", "P", "P", "Ga", "Ga", "Ga", "Ga", "P", "P", "P", "P", "In", "In", "In", "In", "P", "P", "P", "P", "Y", "Y", "Y", "Y", "Ga", "Ga", "Ga", "Ga", "Y", "Y", "Y", "Y", "P", "P", "P", "P", "Y", "Y", "Y", "Y", "Y", "Y", "Y", "Y", "Y", "Y", "Y", "Y", "Y", "Y"], "cartesian_positions_angstrom": [[1.817, 2.09, -16.366], [-3.745, 7.753, -16.147], [0.193, 6.162, -14.499], [-0.042, 1.969, -14.337], [-3.88, 5.926, -14.195], [-4.112, 9.941, -14.382], [1.944, 3.991, -13.471], [-1.798, 4.038, -13.423], [-1.847, 8.087, -13.267], [-6.081, 7.995, -13.3], [-2.086, 10.05, -11.365], [0.284, 5.959, -11.44], [-3.493, 6.04, -11.411], [-0.343, 1.739, -11.255], [-4.718, 10.301, -11.135], [-1.946, 8.118, -9.439], [-6.044, 7.912, -9.346], [-1.882, 4.006, -9.412], [0.026, 6.137, -8.539], [0.028, 1.98, -8.55], [-3.949, 6.007, -8.395], [-3.992, 9.92, -8.414], [0.047, 8.007, -6.935], [-4.004, 7.987, -6.905], [-0.166, 0.028, -7.109], [0.157, 4.02, -7.156], [-1.979, 8.007, -5.69], [-6.086, 7.995, -5.758], [1.983, 4.006, -5.711], [-1.9, 4.004, -5.765], [-2.001, 6.003, -4.164], [-6.003, 6.003, -4.164], [2.001, 2.001, -4.164], [2.001, 6.003, -4.164], [0.0, 6.003, -2.616], [-4.002, 6.003, -2.616], [-4.002, 10.005, -2.616], [0.0, 2.001, -2.616], [0.0, 8.004, -1.308], [-4.002, 8.004, -1.308], [0.0, 0.0, -1.308], [0.0, 4.002, -1.308], [-2.001, 8.004, 0.0], [-6.003, 8.004, 0.0], [2.001, 4.002, 0.0], [-2.001, 4.002, 0.0], [-2.001, 6.003, 1.549], [-6.003, 6.003, 1.549], [2.001, 2.001, 1.549], [2.001, 6.003, 1.549], [0.0, 6.003, 3.098], [-4.002, 6.003, 3.098], [-4.002, 10.005, 3.098], [0.0, 2.001, 3.098], [0.0, 8.004, 4.406], [-4.002, 8.004, 4.406], [0.0, 0.0, 4.406], [0.0, 4.002, 4.406], [-2.001, 7.982, 5.737], [-6.002, 7.978, 5.736], [2.0, 4.004, 5.727], [-2.002, 4.019, 5.723], [1.868, 6.028, 7.238], [-5.899, 9.994, 7.227], [-5.971, 5.973, 7.277], [-2.014, 5.993, 7.299], [-0.024, 2.034, 8.888], [0.021, 6.047, 9.111], [-3.986, 6.003, 9.122], [-4.036, 9.996, 9.098], [1.974, 4.022, 9.964], [-6.019, 7.927, 9.995], [-2.009, 8.024, 10.035], [-1.943, 4.111, 10.159], [0.17, 1.918, 11.293], [-5.456, 6.044, 12.171], [1.716, 6.017, 12.184], [-1.234, 6.161, 12.219], [-7.659, 7.955, 13.538], [0.241, 3.858, 13.548], [-3.604, 8.011, 13.587], [-3.503, 4.204, 13.906], [-5.732, 9.877, 14.569], [-1.773, 1.794, 14.551], [-5.706, 5.981, 14.564], [-1.49, 6.202, 14.666], [0.1, 2.183, 16.456], [-5.521, 7.813, 16.603], [-4.904, 11.194, 16.956], [0.429, 5.718, 16.794], [-1.929, 8.124, 16.784], [-6.95, 9.061, 19.545], [-1.554, 3.677, 19.138], [-3.998, 6.117, 19.244], [1.655, 4.456, 19.954], [-0.79, 6.922, 20.107], [-3.409, 9.51, 19.686], [-0.401, 2.533, 22.462], [-2.742, 4.941, 22.485], [-5.358, 7.533, 22.202]]}, "structure_relaxed_in_r2scan": {"lattice_angstrom": [[4.002, 4.002, 0.0], [-8.004, 8.004, 0.0], [1.379, 0.865, 38.907]], "species": ["Y", "Y", "P", "P", "P", "P", "Y", "Y", "Y", "Y", "P", "In", "In", "In", "In", "Y", "Y", "Y", "P", "P", "P", "P", "Ga", "Ga", "Ga", "Ga", "P", "P", "P", "P", "In", "In", "In", "In", "P", "P", "P", "P", "Ga", "Ga", "Ga", "Ga", "P", "P", "P", "P", "In", "In", "In", "In", "P", "P", "P", "P", "Ga", "Ga", "Ga", "Ga", "P", "P", "P", "P", "In", "In", "In", "In", "P", "P", "P", "P", "Y", "Y", "Y", "Y", "Ga", "Ga", "Ga", "Ga", "Y", "Y", "Y", "Y", "P", "P", "P", "P", "Y", "Y", "Y", "Y", "Y", "Y", "Y", "Y", "Y", "Y", "Y", "Y", "Y", "Y"], "cartesian_positions_angstrom": [[1.795, 2.063, -16.39], [-3.783, 7.77, -16.376], [0.175, 6.166, -14.365], [-0.043, 2.042, -14.26], [-3.978, 6.007, -14.265], [-4.183, 9.866, -14.298], [1.951, 3.996, -13.47], [-1.839, 4.088, -13.43], [-1.977, 8.142, -13.334], [-6.065, 8.027, -13.231], [-2.109, 10.018, -11.355], [0.244, 5.995, -11.453], [-3.537, 6.133, -11.435], [-0.435, 1.646, -11.242], [-4.722, 10.177, -11.149], [-1.971, 8.108, -9.452], [-6.014, 7.865, -9.358], [-1.888, 4.014, -9.458], [0.027, 6.133, -8.496], [0.04, 1.986, -8.52], [-3.937, 5.999, -8.396], [-3.998, 9.902, -8.387], [0.033, 7.993, -6.944], [-4.001, 7.978, -6.899], [-0.156, 0.015, -7.106], [0.145, 4.02, -7.14], [-1.984, 8.007, -5.679], [-6.078, 7.997, -5.746], [1.986, 4.004, -5.697], [-1.916, 4.002, -5.756], [-2.001, 6.003, -4.164], [-6.003, 6.003, -4.164], [2.001, 2.001, -4.164], [2.001, 6.003, -4.164], [0.0, 6.003, -2.616], [-4.002, 6.003, -2.616], [-4.002, 10.005, -2.616], [0.0, 2.001, -2.616], [0.0, 8.004, -1.308], [-4.002, 8.004, -1.308], [0.0, 0.0, -1.308], [0.0, 4.002, -1.308], [-2.001, 8.004, 0.0], [-6.003, 8.004, 0.0], [2.001, 4.002, 0.0], [-2.001, 4.002, 0.0], [-2.001, 6.003, 1.549], [-6.003, 6.003, 1.549], [2.001, 2.001, 1.549], [2.001, 6.003, 1.549], [0.0, 6.003, 3.098], [-4.002, 6.003, 3.098], [-4.002, 10.005, 3.098], [0.0, 2.001, 3.098], [0.0, 8.004, 4.406], [-4.002, 8.004, 4.406], [0.0, 0.0, 4.406], [0.0, 4.002, 4.406], [-1.997, 8.004, 5.713], [-6.0, 7.995, 5.733], [1.998, 4.001, 5.718], [-2.005, 4.02, 5.716], [1.842, 6.026, 7.258], [-5.922, 10.006, 7.288], [-5.992, 5.984, 7.308], [-2.049, 6.011, 7.301], [-0.066, 2.067, 8.891], [-0.018, 6.053, 9.107], [-3.957, 5.998, 9.18], [-4.12, 9.996, 9.227], [1.934, 4.059, 10.01], [-6.043, 7.9, 10.01], [-2.054, 8.036, 9.99], [-2.013, 4.114, 10.191], [0.174, 1.922, 11.28], [-5.426, 5.989, 12.149], [1.764, 5.984, 12.243], [-1.127, 6.198, 12.166], [-7.689, 7.902, 13.422], [0.226, 3.827, 13.566], [-3.649, 8.015, 13.559], [-3.477, 4.204, 14.015], [-5.838, 9.776, 14.444], [-1.754, 1.708, 14.596], [-5.75, 5.967, 14.551], [-1.514, 6.202, 14.623], [0.085, 2.122, 16.593], [-5.569, 7.767, 16.624], [-4.97, 11.226, 16.597], [0.354, 5.658, 16.724], [-1.996, 8.089, 16.745], [-6.952, 8.872, 19.706], [-1.642, 3.644, 19.15], [-4.139, 6.153, 19.43], [1.656, 4.298, 19.632], [-0.809, 6.855, 20.023], [-3.636, 9.586, 19.438], [-0.493, 2.542, 22.396], [-2.833, 4.946, 22.484], [-5.311, 7.542, 22.463]]}}], "notes_on_the_results": {"notes": ["in cell 1 the two interfaces together are rich in the semiconductor's anions, as the search could choose among a face's endings and add atoms; a real contact with fewer to draw on could have another barrier", "at electron barriers under 0.15 eV the Fermi level is inside r²SCAN's own conduction band, whose electrons may hold the barrier up", "in its cell the two crystals have mixed, so the interface isn't abrupt: the barrier there is that of the mixed layer found, and not of the contact's own crystal and face, and the interface energy includes the heat of that reaction, as far as this thin cell and short search let it go", "the search could add or remove atoms at the chemical potentials given, as if from a reservoir, and the interface energy includes what that gained; had the two crystals been their only source, with pure elements left over or the alloy's proportions shifted, the same cells would give −3.41 J/m², or less if those elements reacted in turn", "along (001) this ordered alloy is a stack of pure planes, and the search tried only three of each face's four endings, so which parent compound's layer meets the contact, and a surplus of up to a plane, may come from that limit or from only a slight preference"]}, "run_times": ["structure search with the learned potential PET-MAD (100 atoms): 422 s on 16 vCPUs (AMD EPYC).", "r²SCAN relaxation in our DFT code (100 atoms): 147 s on 16 vCPUs (AMD EPYC).", "r²SCAN single point in our DFT code (100 atoms): 648 s on 16 vCPUs (Intel Xeon)."]}